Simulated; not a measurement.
{"formula": "Tl4Pm3HoS8", "space_group": "R-3m", "property": "band gap", "method": {"name": "HSE06, without phonons or spin–orbit coupling, but for the values that name the coupling", "program": "our DFT code", "known_error": "In our tests on six semiconductors with 4f electrons in the core, HSE06's gap was narrower than the measured one, mostly an edge of absorption, by 0.35 eV on average and by up to 0.6."}, "notes": ["Whether the gap is direct is left open, since the calculated cell is nearly 4 copies of a smaller one, whose bands it folds together.", "Real 4f levels can lie within the gap, and absorb light below it.", "The remaining notes are on the crystal's structure and ground state.", "Pm and Ho are calculated as trivalent, with their 4f electrons held in the core, so those moments and levels are left out. Their PAW files are pslibrary's, regenerated with an added f projector that was set by agreement with VASP.", "The ground state's values with spin–orbit coupling are our DFT code's without it, plus the changes that VASP finds in r²SCAN, since our DFT code can't add it with our PAW files that hold 4f electrons in the core."], "structure": {"cell": {"a": 8.15, "c": 22.33}, "sites": [["Tl", "3a", 0, 0, 0], ["Tl", "9e", 0.5, 0, 0], ["Pm", "9d", 0.5, 0, 0.5], ["Ho", "3b", 0, 0, 0.5], ["S", "6c", 0, 0, 0.2356], ["S", "18h", 0.1628, 0.8372, 0.5677]], "relaxed_in": "r²SCAN+rVV10", "starting_structure": "a calculated one from the Alexandria database"}, "values": {"band_gap_eV": 2.09, "gap_type": null, "least_direct_gap_eV": null, "band_gap_with_spin_orbit_eV": 2.08}, "ground_state": {"method": "r²SCAN+rVV10", "program": "our DFT code", "energy_above_hull_meV_per_atom": 3, "band_gap_eV": 1.68, "band_gap_with_spin_orbit_eV": 1.67, "magnetic_order_without_4f_moments": "none"}, "notes_on_the_results": {"notes": ["The gap with spin–orbit coupling is HSE06's, less the 0.01 eV that the coupling takes from the gap in VASP's r²SCAN on this structure. That is only an estimate. The coupling can't be added in our DFT code, since our PAW files with 4f electrons in the core are only scalar-relativistic."]}, "run_times": {"this_property": ["Our DFT code, HSE06 single point with band energies (16 atoms, 25 k-points, bands at 3 k-points): 2.7 min on 16 vCPUs (Intel Xeon)."]}}